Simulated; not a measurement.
{"formula": "Ti2N", "space_group": "I4_1/amd", "property": "phonon spectrum", "method": {"name": "harmonic phonons by finite displacements in r²SCAN", "program": "The DFT code for the forces and phonopy 4.13 for the interpolation, with our own scripts for the force constants and sums", "known_error": "In our tests on crystals that r²SCAN makes metals without moments, the entropy at 298 K was typically 2% from the measured one and at worst 13% too low (13 crystals), the highest optical frequency at Γ, without any longitudinal shift, typically 4% and at worst 14% (14), and the zone's boundary wasn't tested."}, "notes": ["The force constants are from frozen waves at 10 distinct wavevectors, on a superlattice that is at least 11 Å across.", "The electrons are smeared by 0.15 eV, which weakens any anomaly that comes from the Fermi surface.", "The sums over the modes are given whether or not the crystal survives to each temperature, and leave out anharmonicity, thermal expansion and the electrons' part.", "The k-points can move a metal's low modes far: in our tests a denser mesh raised one by half in one metal, and made a large imaginary one real in another.", "An instability that the Fermi surface causes between the calculated wavevectors could be missed, as could a weak one to a uniform strain.", "The Debye temperature is that of a Debye spectrum with the same mean frequency, and can lie far from the usual one, which rests on the sound waves.", "The dispersion's lines are in the reciprocal axes of the conventional cell, and run from Γ up to the wave that doubles the primitive cell. A point with * is interpolated, which is least sure for the lowest branches, and can make a real mode imaginary.", "Wavevectors q are in the reciprocal axes of the conventional cell.", "The remaining notes are on the crystal's structure and ground state.", "A real form can lie above another if it is made at high pressure or temperature. DFT can also misrank two forms, as r²SCAN puts rutile above anatase, and hcp Co above bcc."], "caution": "The crystal's structure or ground state is in some doubt; see the notes after the results.", "structure": {"origin_choice": 2, "cell": {"a": 4.128, "c": 8.856}, "sites": [["Ti", "8e", 0, 0.25, 0.1061], ["N", "4a", 0, 0.75, 0.125]], "relaxed_in": "r²SCAN", "starting_structure": "a measured one from the Crystallography Open Database"}, "values": {"has_imaginary_modes": false, "highest_frequency_cm-1": 634, "optical_frequencies_at_gamma_cm-1": [217, 217, 249, 249, 294, 296, 314, 314, 324, 604, 606, 606, 619, 619, 632], "frequencies_at_zone_boundary_cm-1": {"q = (1/2, 1/2, 0)": [68, 68, 235, 235, 246, 246, 266, 266, 294, 294, 397, 397, 587, 587, 592, 592, 602, 602], "q = (1/2, 0, 1/2)": [144, 159, 191, 195, 202, 206, 254, 270, 275, 295, 350, 367, 573, 592, 609, 610, 610, 619], "q = (0, 0, 1)": [157, 157, 168, 168, 236, 236, 260, 260, 270, 270, 313, 313, 601, 601, 610, 610, 615, 615]}, "dispersion_cm-1": {"(ζ, 0, 0)": {"ζ = 0": [0, 0, 0, 217, 217, 249, 249, 294, 296, 314, 314, 324, 604, 606, 606, 619, 619, 632], "ζ = 1/4*": [81, 102, 143, 206, 206, 238, 263, 293, 297, 302, 306, 355, 588, 604, 610, 615, 617, 628], "ζ = 1/2": [160, 165, 182, 191, 194, 206, 249, 273, 276, 298, 349, 368, 583, 589, 606, 608, 610, 617], "ζ = 3/4*": [153, 167, 171, 188, 225, 229, 237, 274, 280, 306, 322, 332, 583, 602, 604, 612, 613, 622], "ζ = 1": [157, 157, 168, 168, 236, 236, 260, 260, 270, 270, 313, 313, 601, 601, 610, 610, 615, 615]}, "(ζ, ζ, 0)": {"ζ = 0": [0, 0, 0, 217, 217, 249, 249, 294, 296, 314, 314, 324, 604, 606, 606, 619, 619, 632], "ζ = 1/8*": [69, 70, 115, 204, 218, 243, 260, 293, 296, 302, 314, 343, 592, 607, 614, 615, 617, 630], "ζ = 1/4": [98, 134, 167, 201, 226, 240, 272, 288, 294, 312, 314, 371, 583, 604, 605, 606, 619, 623], "ζ = 3/8*": [79, 109, 195, 240, 241, 247, 265, 274, 288, 307, 366, 393, 584, 590, 597, 597, 610, 610], "ζ = 1/2": [68, 68, 235, 235, 246, 246, 266, 266, 294, 294, 397, 397, 587, 587, 592, 592, 602, 602]}, "(0, 0, ζ)": {"ζ = 0": [0, 0, 0, 217, 217, 249, 249, 294, 296, 314, 314, 324, 604, 606, 606, 619, 619, 632], "ζ = 1/4*": [47, 47, 75, 214, 214, 249, 249, 294, 300, 310, 310, 320, 604, 605, 605, 618, 618, 633], "ζ = 1/2": [91, 91, 141, 204, 204, 250, 250, 287, 299, 299, 310, 311, 603, 603, 605, 616, 616, 633], "ζ = 3/4*": [130, 130, 187, 187, 195, 254, 254, 268, 282, 282, 307, 316, 601, 601, 607, 612, 612, 626], "ζ = 1": [157, 157, 168, 168, 236, 236, 260, 260, 270, 270, 313, 313, 601, 601, 610, 610, 615, 615]}}, "density_of_states": {"bin_width_cm-1": 40, "percent_of_modes": [0, 1, 4, 6, 7, 11, 14, 14, 5, 5, 0, 0, 0, 0, 13, 21]}, "mean_frequency_cm-1": 363, "mean_frequency_by_element_cm-1": {"Ti": 263, "N": 563}, "debye_temperature_of_the_mean_frequency_K": 697, "widest_gap_cm-1": 174, "branch_groups": [{"branches": 12, "range_cm-1": [0, 399], "kinetic_energy_percent": {"Ti": 94}}, {"branches": 6, "range_cm-1": [573, 634], "kinetic_energy_percent": {"N": 88, "Ti": 12}}], "zero_point_energy_meV_per_atom": 67.5, "vibrational_free_energy_meV_per_atom": {"50 K": 67, "100 K": 66, "200 K": 59, "298 K": 44, "600 K": -37, "1000 K": -200}, "vibrational_entropy_J_per_K_mol_atoms": {"50 K": 0.6, "100 K": 3.5, "200 K": 11.1, "298 K": 17.9, "600 K": 32.8, "1000 K": 45.0}, "isochoric_heat_capacity_J_per_K_mol_atoms": {"50 K": 1.8, "100 K": 7.1, "200 K": 14.9, "298 K": 19.0, "600 K": 23.1, "1000 K": 24.3}, "isochoric_specific_heat_at_298_K_J_per_g_K": 0.52, "mean_on_site_force_constant_N_per_m": {"Ti": 231, "N": 272}, "rms_displacement_along_one_axis_at_298_K_Å": {"Ti": 0.065, "N": 0.061}, "rms_displacement_along_one_axis_at_0_K_Å": {"Ti": 0.04, "N": 0.049}, "rms_displacement_by_axis_at_298_K_Å": {"Ti": {"c": 0.057, "perpendicular to c": 0.069}, "N": {"c": 0.061, "perpendicular to c": 0.061}}}, "ground_state": {"method": "r²SCAN", "program": "dft", "energy_above_hull_meV_per_atom": 16, "magnetic_order": "none"}, "notes_on_the_results": {"notes": ["The zone's boundary is listed only where a wave doubles the cell. The softest mode there has 100% of its kinetic energy on Ti, and moves the atoms mostly perpendicular to c. Ti moves furthest.", "The remaining notes are on the crystal's structure and ground state.", "The crystal lies 16 meV per atom above another structure of this formula, a measured one (COD 1100031) in space group P4_2/mnm."]}, "run_times": {"this_property": ["r²SCAN single point (6 atoms, 1,152 k-points): 10 s on 4 vCPUs (AMD EPYC).", "r²SCAN single point, 34 runs: from 14 s (6 atoms, 1,152 k-points) to 84 s (24 atoms, 288 k-points) on 16 vCPUs (AMD EPYC), summing to 27 min.", "phonopy, phonon spectrum and thermal properties from given force constants (6 atoms): 2 s on 4 vCPUs (AMD EPYC).", "phonopy, phonon density of states from given force constants (6 atoms): 2 s on 4 vCPUs (AMD EPYC).", "phonopy, phonon dispersion from given force constants (6 atoms): 2 s on 4 vCPUs (AMD EPYC).", "Together these used 7.1 vCPU-hours."]}}